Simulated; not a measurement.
{"formula": "Cu2ZnSiSe4", "space_group": "Pmn2_1", "property": "point defect", "of": {"defect": "Mg on Cu's site"}, "method": {"name": "HSE06 supercell at one k-point, with the atoms relaxed from where r²SCAN left them after a search in PBEsol, and corrected for its size, with r²SCAN's changes of energy in a larger supercell of 160 atoms", "program": "VASP 6.6.1, with our DFT code for the band gap and the permittivities, and pydefect 0.10.1 for the correction", "known_error": "Twenty donors' levels were 0.13 eV from measured ones on average, but the eight deeper than 0.1 eV were 0.3 off and the worst 1.2; those tests had no larger supercell and no relaxation in the hybrid."}, "notes": ["Charges from +1 to −1 were calculated, in a supercell of 64 atoms whose images lie 12.1 Å apart. There, at one mean-value k-point, away from Γ, VASP relaxed twelve defect structures with PBEsol, and then, with r²SCAN, the best at each charge that the defect held. A relaxation stops, often at its first step in the second functional, once it is predicted to gain under 4 meV more in the first or 8 meV in the second, and that gain is counted. One that runs out of steps may have up to 50 meV left. The size correction (after Kumagai and Oba) uses a static permittivity of 9.5 to 10.4 by axis.", "Only the nearest neighbours are listed, so longer bonds may be left out.", "A shallow level's depth isn't the hybrid's own, since the model takes its mass and permittivity from the study in r²SCAN.", "The remaining notes are on the crystal's structure and ground state.", "r²SCAN puts Cu's and Ag's filled d levels too high, so such a compound's gap is typically 0.6 to 1.1 eV too narrow, and can close."], "caution": "Some of these results are doubtful; see the notes after them.", "structure": {"cell": {"a": 7.738, "b": 6.772, "c": 6.452}, "sites": [["Cu", "4b", 0.2478, 0.1732, 0], ["Zn", "2a", 0, 0.3484, 0.4898], ["Si", "2a", 0, 0.6687, 0.9899], ["Se", "2a", 0, 0.3493, 0.8726], ["Se", "2a", 0, 0.6813, 0.3471], ["Se", "4b", 0.2399, 0.8369, 0.8703]], "relaxed_in": "r²SCAN", "starting_structure": "a calculated one from the Materials Project"}, "values": {"host_band_gap_eV": 1.75, "stable_charges": [1, 0], "transition_levels": [{"charges": "+1/0", "above_valence_band_eV": 1.73, "below_conduction_band_eV": 0.02, "kind": "shallow donor"}]}, "ground_state": {"method": "r²SCAN", "program": "our DFT code", "energy_above_hull_meV_per_atom": 4, "magnetic_order": "none"}, "notes_on_the_results": {"notes": ["VASP then relaxed the perfect cell and two of the defect's structures in HSE06, on the same lattice. The perfect cell's atoms moved by up to 0.02 Å, which gained 0.09 eV, and the defect's structures were given the same moves beforehand. The valence-band top is the perfect cell's highest level, moved by r²SCAN's step from its k-point to the true top. The gap of 1.75 eV is HSE06's by our DFT code on r²SCAN's structure, plus the 0.07 eV by which relaxing widened it at the cell's k-point.", "With r²SCAN, VASP also relaxed the states that are stable or nearly so in a larger supercell, of 160 atoms whose images lie 15.5 Å apart, and corrected them likewise. That changed their energies by 0.00 eV at +1. HSE06 wasn't run in that cell, and its energies at those charges are given the same changes.", "As the Fermi level rises through the gap, the defect's charge goes from +1 to 0. (+1/0) is shallow: no deeper state of its electron was found, and a hydrogen-like model with a calculated band mass of 0.16 free-electron masses binds it by roughly 0.021 eV. No negative state was found to be stable in the gap.", "Counting from the valence-band top, the study from r²SCAN's energies, in HSE06's gap of 1.68 eV on r²SCAN's structure, has (+1/0) shallow, about 0.021 eV from the conduction-band bottom by a hydrogen-like model.", "At a charge of +1, it has 4 Se at 2.53 to 2.55 Å, where Cu had 4 Se at 2.40 to 2.44 Å.", "In HSE06 some of the charge is in a band at a charge of 0, so that state is left out.", "The defect's own relaxation in HSE06 gained 0.01 eV at +1.", "At a charge of −1 the extra electrons spread widely from each of the search's usual starting structures that settled in PBEsol, whose conduction band lies too low. So four distorted starting structures were relaxed again at a k-point where that band lies 0.60 eV higher. None gave a settled structure with those electrons localised in the gap. A DX centre isn't ruled out.", "These further numbers aren't settled. A state at a charge of 0 isn't counted, since some of the charge is in a band. If it is counted, then by HSE06's own states, at +1 and 0, (+1/0) lies 0.20 eV inside the conduction band. The energy of so spread an electron depends on the cell. At its one k-point, the perfect crystal's lowest empty level lies 0.56 eV above the conduction-band bottom, and the electron gains up to 0.10 eV by exchange with itself.", "Another form of this crystal is 4 meV per atom lower, so this one may be unstable to a distortion that this supercell can't hold."]}, "run_times": {"this_property": ["Our DFT code, r²SCAN single point (16 atoms, 36 k-points): 20 s on 4 vCPUs (AMD EPYC).", "Our DFT code, HSE06 single point with band energies (16 atoms, 54 k-points, bands at 3 k-points): 4.3 min on 16 vCPUs (AMD EPYC).", "Our DFT code, r²SCAN single point with band energies (16 atoms, 54 k-points, bands at 4 k-points): 31 s on 4 vCPUs (Intel Xeon).", "Our DFT code, r²SCAN DFPT Γ-point phonons, permittivity and Born charges with their ground state (16 atoms, 72 k-points, further k-points of its own for the field's response): 24 min on 4 vCPUs (Intel Xeon Platinum 8259CL).", "pydefect, finite-size charge corrections, 13 runs: 2 to 3 s each on 4 vCPUs, summing to 29 s.", "Its runs, timed or not, include those on the perfect crystal, and the semilocal search for the defect's structures."]}}